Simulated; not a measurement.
{"formula": "CrPaAsO6", "space_group": "P-31c", "property": "plasma frequency and Fermi velocity", "method": {"name": "r²SCAN+U (U = 1 eV on Cr)", "program": "The DFT code and BoltzTraP2 26.3.1", "known_error": "In our tests on 28 metals, its plasma frequencies missed the measured ones by 13% in the median and were mostly too high, most of all in the magnets Fe and FeSn, at 1.7 and 2.6 times the measured."}, "notes": ["BoltzTraP2 interpolated the bands from 315 irreducible k-points. The sums over the Fermi surface are at 300 K, without spin–orbit coupling. The plasma frequency is Drude's, unscreened. All electrons are taken to have one mean free path λ, which isn't calculated. Correlations that make electrons heavier are left out.", "In reality an actinide's 5f bands are much changed by spin–orbit coupling and by correlation, which are left out, so these figures are only a rough guide wherever those bands reach the Fermi level.", "These figures depend on the U, and this method can leave a real Mott insulator metallic.", "These are the figures of the magnetic order that is given, and can change much with that order.", "The remaining notes are on the crystal's structure and ground state.", "Few compounds of Pa have been made, so a missing competing phase is likelier than usual.", "r²SCAN+U can choose the wrong magnetic order, or give one to a crystal that really has none."], "caution": "The crystal's structure or ground state is in some doubt; see the notes after the results.", "structure": {"cell": {"a": 5.254, "c": 8.707}, "sites": [["Cr", "2c", "1/3", "2/3", 0.25], ["Pa", "2d", "2/3", "1/3", 0.25], ["As", "2b", 0, 0, 0], ["O", "12i", 0.0263, 0.337, 0.1246]], "relaxed_in": "r²SCAN+U (U = 1 eV on Cr)", "starting_structure": "a calculated one from the Alexandria database"}, "values": {"plasma_frequency_eV": 1.23, "rms_fermi_velocity_1e5_m_per_s": 2.96, "resistivity_times_mean_free_path_1e-16_ohm_m2": 96.2, "lowest_plasma_frequency_eV": 1.2, "highest_plasma_frequency_eV": 1.29, "resistivity_times_mean_free_path_along_best_axis_1e-16_ohm_m2": 90.4, "resistivity_times_mean_free_path_along_worst_axis_1e-16_ohm_m2": 99.4, "spin_polarisation_of_current_percent": 2}, "ground_state": {"method": "r²SCAN+U", "program": "dft", "energy_above_hull_meV_per_atom": 339, "magnetic_order": "ferromagnetic"}, "notes_on_the_results": {"notes": ["The plasma frequency is 1.20 eV in the ab plane and 1.29 along c, with a root mean square of 1.23.", "The resistivity times λ is 99.4 × 10⁻¹⁶ Ω m² in the ab plane and 90.4 along c, with a harmonic mean of 96.2.", "The mean plasma frequency is 0.88 eV for the majority spin and 0.86 eV for the minority spin, which add in squares. In these sums the two spins have 0.05 and 0.03 states per eV and atom, with root-mean-square velocities of 2.72 and 3.29 × 10⁵ m/s. With one relaxation time, the current's spin polarisation is 2%, in favour of the majority spin.", "The remaining notes are on the crystal's structure and ground state.", "The crystal comes out as a metal with its U, which suits insulators: a U favours moments, and an order of charges or orbitals that would open a gap can be missed."]}, "run_times": {"this_property": ["r²SCAN+U single point with band energies, 5 runs (18 atoms, 600 k-points, spin-polarised): from 49 s (bands at 140 k-points) to 2.6 min (bands at 315 k-points) on 16 vCPUs (Intel Xeon), summing to 8.7 min.", "BoltzTraP2, band interpolation and Boltzmann transport, 3 runs (18 atoms, 4 bands): from 3 s (50 irreducible k-points) to 4 s (315 irreducible k-points) on 4 vCPUs (AMD EPYC), summing to 10 s.", "Together these used 2.3 vCPU-hours."]}}